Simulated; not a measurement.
{"formula": "N2O3", "space_group": "P2_12_12_1", "property": "electronic permittivity and Born charges", "method": {"name": "HSE06 perturbation theory, with the ions held, on the structure from r²SCAN+rVV10", "program": "dft", "known_error": "In our tests of HSE06 on 19 crystals without moments, the electronic permittivity was typically 2% from the measured one, and at worst 35% too low, but no tested crystal was molecular or hydrogen-bonded."}, "notes": ["The indices and the reflectance, at normal incidence, hold well below the gap and above the vibrations, and the polarisability is by Clausius and Mossotti's relation. A single permittivity is a mean over directions, and the single index and the reflectance follow from the mean electronic permittivity. The principal indices are listed lowest first, and the birefringence is their spread.", "Tensors have x along a and y in the plane of a and b, and a Born tensor is that of the atom at its site's listed position, with a row for each direction of the field. An element's sites are numbered in the structure's order.", "The structure's stability wasn't tested in HSE06."], "caution": "Some of these results are doubtful; see the notes after them.", "structure": {"cell": {"a": 5.014, "b": 6.192, "c": 8.493}, "sites": [["N", "4a", 0.0824, 0.006, 0.3463], ["N", "4a", 0.0829, 0.8505, 0.877], ["O", "4a", 0.0236, 0.4066, 0.5022], ["O", "4a", 0.0052, 0.72, 0.7819], ["O", "4a", 0.0646, 0.8911, 0.4482]], "relaxed_in": "r²SCAN+rVV10", "starting_structure": "a calculated one from the Materials Project"}, "values": {"electronic_permittivity": 2.6, "refractive_index": 1.61, "principal_refractive_indices": [1.543, 1.605, 1.688], "birefringence": 0.145, "reflectance_below_the_gap": 0.055, "electronic_polarisability_Å3_per_formula_unit": 5.48, "electronic_permittivity_tensor": [[2.85, 0, 0], [0, 2.58, 0], [0, 0, 2.38]], "born_charges_e": [{"site": "N1", "mean": 1.04, "tensor": [[0.97, 1.43, -1.54], [0.39, 1.57, -1.01], [-0.16, -0.16, 0.57]]}, {"site": "N2", "mean": 1.5, "tensor": [[1.31, 0.21, -0.57], [0.49, 1.14, 0.65], [-0.37, 0.84, 2.06]]}, {"site": "O1", "mean": -1.06, "tensor": [[-1.24, 0.11, 0.74], [0.3, -0.62, 0.05], [0.63, 0.2, -1.32]]}, {"site": "O2", "mean": -1.11, "tensor": [[-0.99, -0.54, -0.06], [-0.74, -1.19, -0.62], [-0.3, -0.73, -1.14]]}, {"site": "O3", "mean": -0.38, "tensor": [[-0.04, -1.27, 1.58], [-0.1, -0.91, 1.23], [0.04, 0.28, -0.18]]}]}, "ground_state": {"method": "r²SCAN+rVV10", "program": "dft", "energy_above_hull_meV_per_atom": 168, "magnetic_order": "none"}, "notes_on_the_results": {"notes": ["Where the gap without exact exchange is narrow or closed, as it is here, HSE06's electronic permittivity can be far off.", "The remaining notes are on the crystal's structure and ground state.", "Learned potentials relaxed some other structures of this formula and put them higher, and DFT didn't calculate them, so one may still be lower.", "In our tests on crystals of molecules, so narrow a gap in r²SCAN+rVV10 was typically 25 to 40% narrower than HSE06's, which may itself be too narrow."]}, "run_times": {"this_property": ["HSE06 single point (20 atoms, 36 k-points): 78 s on 16 vCPUs (Intel Xeon).", "HSE06 DFPT permittivity and Born charges with their ground state (20 atoms, 36 k-points): 15 min on 16 vCPUs (AMD EPYC).", "Together these used 4.3 vCPU-hours."]}}